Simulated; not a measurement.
{"formula": "MgICl", "space_group": "C2/m", "property": "band gap", "method": {"name": "HSE06, without phonons or spin–orbit coupling, but for the values that name the coupling", "program": "dft"}, "notes": ["The change that spin–orbit coupling makes to the gap is from HSE06 made self-consistent with it.", "Coordinates of k are in the reciprocal axes of the conventional cell."], "structure": {"cell": {"a": 13.783, "b": 3.945, "c": 6.65, "beta": 109.84}, "sites": [["Mg", "4i", 0.2505, 0, 0.2364], ["I", "4i", 0.3852, 0, 0.6761], ["Cl", "4i", 0.1518, 0, 0.8451]], "relaxed_in": "r²SCAN+rVV10", "starting_structure": "a calculated one from the Alexandria database"}, "values": {"band_gap_eV": 4.74, "gap_type": "indirect", "valence_top_at": "zone-boundary point k = (1, 0, 0)", "conduction_bottom_at": "Γ", "least_direct_gap_eV": 4.81, "least_direct_gap_at": "Γ", "band_gap_with_spin_orbit_eV": 4.6, "gap_type_with_spin_orbit": "direct, or nearly so", "least_direct_gap_with_spin_orbit_eV": 4.6}, "ground_state": {"method": "r²SCAN+rVV10", "program": "dft", "energy_above_hull_meV_per_atom": 21, "band_gap_eV": 4.4, "band_gap_with_spin_orbit_eV": 4.28, "magnetic_order": "none"}, "notes_on_the_results": {"on_the_method": {"known_error": "In our tests on ten ionic halides to which it gave 4 to 6 eV, HSE06 was 1.1 to 2.6 eV narrower than the measured band gap."}}, "run_times": {"this_property": ["HSE06 single point with band energies, 2 runs (6 atoms): 9 s (30 k-points, bands at 1 k-point) and 12 s (36 k-points, bands at 4 k-points) on 16 vCPUs (Intel Xeon).", "HSE06+SOC single point with band energies (6 atoms, 30 k-points, bands at 1 k-point): 25 s on 16 vCPUs (Intel Xeon).", "Together these used 12 vCPU-minutes."]}}